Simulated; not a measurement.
{"formula": "LaZnFeTiO6", "space_group": "Pc", "property": "band gap and magnetic moments under pressure", "method": {"name": "r²SCAN+U (U = 2.5 eV on Fe and 1.4 eV on Ti), from cells of slightly less and more volume with the shape and atoms relaxed, at 0 K", "program": "dft", "known_error": "In our tests of r²SCAN on nine mostly stiff crystals without moments, the gap's dE/d ln V was on average 1.0 eV from the measured one and its dE/dP 7 meV per GPa, though a soft crystal's error per GPa can be many times that, and those tests say nothing of a magnet's slopes."}, "notes": ["The remaining notes are on the crystal's structure and ground state.", "In our tests on oxides, the gap in r²SCAN with a U missed measured ones by 0.5 eV on average, and was about as often too wide as too narrow.", "r²SCAN+U can choose the wrong magnetic order, or give one to a crystal that really has none."], "caution": "Some of these results are doubtful; see the notes after them.", "values": {"gap_slope_with_pressure_meV_per_GPa": null, "gap_slope_with_log_volume_eV": null, "least_direct_gap_slope_with_log_volume_eV": 2.07, "log_moment_slope_with_log_volume": 0.0, "hydrostatic_bulk_modulus_GPa": 117}, "structure": {"cell": {"a": 5.349, "b": 6.135, "c": 9.103, "beta": 125.83}, "sites": [["La", "2a", 0, 0.1555, 0], ["Zn", "2a", 0.4987, 0.1451, 0.5007], ["Fe", "2a", 0.2414, 0.3099, 0.7408], ["Ti", "2a", 0.7511, 0.3116, 0.257], ["O", "2a", 0.062, 0.103, 0.3028], ["O", "2a", 0.3726, 0.4262, 0.2063], ["O", "2a", 0.4665, 0.0941, 0.7006], ["O", "2a", 0.533, 0.2306, 0.0038], ["O", "2a", 0.8448, 0.2255, 0.498], ["O", "2a", 0.95, 0.4395, 0.7909]], "relaxed_in": "r²SCAN+U (U = 2.5 eV on Fe and 1.4 eV on Ti)", "starting_structure": "a calculated one from the Alexandria database"}, "ground_state": {"method": "r²SCAN+U", "program": "dft", "energy_above_hull_meV_per_atom": 89, "band_gap_eV": 2.72, "magnetic_order": "antiferromagnetic"}, "notes_on_the_results": {"notes": ["With 2% less and more volume (steps of 0.02 in ln V), and the shape and atoms relaxed, in the same magnetic order, the pressure changes by +2.20 and −2.49 GPa, which is a bulk modulus of 117 GPa. Each 1% of volume changes a by 0.14%, b by 0.96% and c by −0.02%, and the angles too.", "The r²SCAN+U gap changes by −47 meV when squeezed and by +36 meV when stretched. Those make no single slope. The squeezed side alone gives a dE/d ln V of 2.33 eV and the stretched side 1.81, and neither counts as a result.", "The least direct gap changes by −40 meV when squeezed and by +43 meV when stretched, so its dE/d ln V is 2.07 eV and its dE/dP is −17.7 meV per GPa.", "The integral of the spin density's size, which is 0.50 μB per atom, changes by +0.01% when squeezed and by +0.01% when stretched, so d ln m/d ln V is 0.00."]}, "run_times": {"this_property": ["r²SCAN+U relaxation in a fixed cell, 9 runs (20 atoms, 144 k-points, spin-polarised): from 92 s (4 steps) to 2.9 min (5 steps) on 16 vCPUs, summing to 17 min.", "r²SCAN+U single point with band energies, 3 runs (20 atoms, 144 k-points, spin-polarised): from 43 s (bands at 65 k-points) to 65 s (bands at 85 k-points) on 16 vCPUs, summing to 2.7 min.", "Together these used 5.4 vCPU-hours."]}}